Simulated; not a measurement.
{"formula": "Co4Al3Ge", "space_group": "Pmmm", "property": "a calculation that gave no result", "of": {"calculation": "a search for hops in a learned potential", "settings": {"ion": "Co", "by": "vacancy"}}, "method": {"name": "a search for hops in a learned potential, for the crystal as relaxed in r²SCAN", "program": "UPET 0.3.1, and the DFT code"}, "notes": ["The remaining notes are on the crystal's structure and ground state.", "r²SCAN puts the magnetic metals Cr, Fe and Co too low in energy beside many of their compounds, so one that has been made can seem unstable, most of all where that element is among its competing phases.", "r²SCAN can give a metal moments that are too large, or that the real one lacks, and can choose the wrong order."], "caution": "The crystal's structure or ground state is in some doubt; see the notes after the results.", "structure": {"cell": {"a": 2.887, "b": 3.994, "c": 7.982}, "sites": [["Co", "1a", 0, 0, 0], ["Co", "1c", 0, 0, 0.5], ["Co", "2r", 0, 0.5, 0.2565], ["Al", "1f", 0.5, 0.5, 0], ["Al", "2s", 0.5, 0, 0.2448], ["Ge", "1h", 0.5, 0.5, 0.5]], "relaxed_in": "r²SCAN", "starting_structure": "a calculated one from the Alexandria database"}, "ground_state": {"method": "r²SCAN", "program": "dft", "energy_above_hull_meV_per_atom": 27, "magnetic_order": "antiferromagnetic"}, "notes_on_the_results": {"notes": ["No barrier is given for Co by vacancies, since the lowest path that was found between Co's own sites needs a hop of 2.89 Å, while Ge's lie 2.42 Å from them, so that a cycle of jumps through those, which isn't tried, may be lower. So DFT had no sound path to calculate. The search ran in the learned potential PET-OMat, in a supercell of 64 atoms that repeats every 9.9 Å, with the crystal's lattice held. The vacancy and its saddles were then relaxed again in a cell of 320 atoms (16.0 Å), whose energies are given. The vacancy is lowest at Co2. It is 0.27 eV higher at Co3 and 0.47 eV higher at Co1. Energies are counted from the vacancy's lowest form. The vacancy's lowest hops are one from Co2 to Co2, of 2.89 Å along a, with its saddle at 2.77 eV; one from Co2 to Co3, of 2.79 Å along ⟨021⟩, at 3.08 eV; one from Co3 to Co3, of 2.89 Å along a, at 3.49 eV; one from Co3 to Co1, of 2.86 Å along ⟨021⟩, at 3.59 eV; one from Co1 to Co1, of 2.89 Å along a, at 4.14 eV. Of 13 candidate hops, 5 were followed to a saddle. The search dropped 8 of the 13 beforehand, for lying over about 5 eV halfway or for sliding to another resting place. As the potential relaxes them, without DFT, the hops that it followed to a saddle cross the crystal along a at 2.77 eV, which fails a check and may be far off. That figure doesn't count as a value. Every barrier, place, length and energy here, but the perfect crystal's, comes from structures that the learned potential relaxed and DFT didn't. Within one search, any second potential only recalculates the energies, with no atom moved, and its figures aren't given here.", "The remaining notes are on the crystal's structure and ground state.", "In its magnetic order, a distortion strains the crystal by up to 1.4%, which is averaged out in the structure that is given."]}, "run_times": {"this_calculation": ["The learned potential PET-OMat, relaxations and nudged elastic bands for a vacancy's hops, then single points of the smaller cell in MACE-MPA-0 (63 atoms, at least 5 paths, minima and saddles relaxed again with 319 atoms): 6.5 min on 16 vCPUs (AMD EPYC)."]}}